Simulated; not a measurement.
{"formula": "Rh2PdInB", "space_group": "P4/mmm", "property": "plasma frequency and Fermi velocity", "method": {"name": "r²SCAN", "program": "The DFT code and BoltzTraP2 26.3.1", "known_error": "In our tests on 28 metals, its plasma frequencies missed the measured ones by 13% in the median and were mostly too high, most of all in the magnets Fe and FeSn, at 1.7 and 2.6 times the measured."}, "notes": ["BoltzTraP2 interpolated the bands from 252 irreducible k-points. The sums over the Fermi surface are at 300 K, without spin–orbit coupling. The plasma frequency is Drude's, unscreened. All electrons are taken to have one mean free path λ, which isn't calculated. Correlations that make electrons heavier are left out."], "values": {"plasma_frequency_eV": 2.05, "rms_fermi_velocity_1e5_m_per_s": 4.89, "resistivity_times_mean_free_path_1e-16_ohm_m2": 58.8, "lowest_plasma_frequency_eV": 2.01, "highest_plasma_frequency_eV": 2.06, "resistivity_times_mean_free_path_along_best_axis_1e-16_ohm_m2": 57.8, "resistivity_times_mean_free_path_along_worst_axis_1e-16_ohm_m2": 60.8}, "structure": {"cell": {"a": 4.12, "c": 4.157}, "sites": [["Rh", "2e", 0, 0.5, 0.5], ["Pd", "1a", 0, 0, 0], ["In", "1c", 0.5, 0.5, 0], ["B", "1b", 0, 0, 0.5]], "relaxed_in": "r²SCAN", "starting_structure": "a calculated one from the Alexandria database"}, "ground_state": {"method": "r²SCAN", "program": "dft", "energy_above_hull_meV_per_atom": 29, "magnetic_order": "none"}, "notes_on_the_results": {"notes": ["The plasma frequency is 2.06 eV in the ab plane and 2.01 along c, with a root mean square of 2.05. On their own k-mesh, these sums have 0.094 states per eV and atom at the Fermi level.", "The resistivity times λ is 57.8 × 10⁻¹⁶ Ω m² in the ab plane and 60.8 along c, with a harmonic mean of 58.8."]}, "run_times": {"this_property": ["r²SCAN single point with band energies, 3 runs (5 atoms, 588 k-points): from 9 s (bands at 252 k-points) to 11 s (bands at 320 k-points) on 4 vCPUs (AMD EPYC), summing to 30 s.", "BoltzTraP2, band interpolation and Boltzmann transport, 2 runs (5 atoms, 4 bands): 3 s (112 irreducible k-points) and 4 s (252 irreducible k-points) on 4 vCPUs (Intel Xeon).", "Together these used 2.5 vCPU-minutes."]}}